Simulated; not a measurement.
{"fragment": "Cl2", "formula": "Cl2", "face": "RuAl(100)", "about": "Part of a network of reactions for the thermal atomic layer deposition of RuAl on itself. The slab was cut from the crystal at rev-vdW-DF2's lattice (a = 2.993 Å), and is 8.8 Å thick, with its lowest 57% of atoms held and Al outermost. In rev-vdW-DF2 it had the lowest surface energy of 8 endings of 5 low-index faces that aren't polar, each in its smallest cell, at chemical potentials midway between those of the film's equilibria with its two neighbouring solids. In rev-vdW-DF2's tests of this slab with Cl, CO and an adatom, a finer k-mesh than the energies' moved an energy of adsorption by up to 0.02 eV (0.9%), a wider cell (where the site was the same) by 0.02 eV (0.9%), and more held layers by 0.02 eV (1.2%), where the percentages are of those energies' mean size.", "method": "Plane-wave PAW DFT. rev-vdW-DF2 made the structures and vibrations, from starts that learned potentials proposed, and r²SCAN+rVV10, optB88-vdW and RPBE are single points on those structures. optB88-vdW is close kin to rev-vdW-DF2, so their agreement shows little, and RPBE has no dispersion, so it binds large fragments too weakly. A star marks what is adsorbed. Each fragment is alone in its cell on a clean face, where a film that grows is crowded and rough. Energies are electronic, with no zero-point energy unless they say so. The slab is Al48Ru36, with its lowest 48 atoms held, in a cell of 1.07 nm² by 25 Å, with a dipole correction. Its k-mesh is 2×2 shifted for structures and 3×3 for energies, which are extrapolated from a Gaussian smearing of 0.2 eV. Each energy had a search for lower electronic states. rev-vdW-DF2's also tested for a magnet, and the other methods have spin only where it found one. Free molecules and solids were relaxed in rev-vdW-DF2 too, in cells and meshes of their own, and each method has one cutoff for them and the slab. Atoms count as bonded within 1.22 times the sum of their covalent radii plus 0.1 Å, and hollows of different stacking aren't told apart. Wavenumbers are with the slab held still, so by the reduced mass the stretch of a bond to one of its atoms is too low, by up to about half where that atom is much the lighter.", "search": "The learned potential PET-MAD relaxed 40 starts, which were made by docking it at random sites. Another learned potential relaxed 48 more starts. DFT relaxed 2 of the proposed structures.", "known_errors": ["Against 9 binding energies of H, O and small molecules on Ru, Rh and Ir, derived from measurements, the mean absolute error was 0.33 eV (29% of the mean size) in rev-vdW-DF2, 0.49 (43%) in r²SCAN+rVV10, 0.33 (29%) in optB88-vdW and 0.29 (25%) in RPBE. In rev-vdW-DF2, all of them were too strong. RPBE's error is mostly that of NH₃ and two alkanes, which it binds too weakly or not at all. In rev-vdW-DF2, 7 differences between them of over 0.2 eV (0.61 on average) were 25% off, and 100% had the right sign. So rev-vdW-DF2 missed our pass mark (0.2 eV and 25%, with differences under 50% off and 85% right in sign). Trends between faces are barely tested. No measured case had a halogen, a precursor or a large ligand, or was on Mo or a compound.", "A random 75 early fragments were searched again, about three times as hard and from another seed. In rev-vdW-DF2 that found a state over 0.1 eV lower (3% of a mean formation energy) in 6 of them, by at most 0.8 eV. The larger ones among them had had about 50 to 65 starts on PET-MAD, where later ones have 112."], "first_starts_that_became_something_else_on_PET-MAD": {"2 Cl*": 40}, "outcome": "No minimum was found in which it stays whole. In rev-vdW-DF2 the lowest of its starts relaxed to 2 Cl*.", "run_times": ["a search for a fragment's poses with the learned potential PET-MAD (86 atoms): 131 s on 16 vCPUs (AMD EPYC).", "relaxations with a learned potential, and not DFT (86 atoms): 8 s on one shared H100.", "rev-vdW-DF2 relaxation of a slab, 3 runs (84 to 86 atoms): 28 to 100 s each on 16 vCPUs (AMD EPYC).", "rev-vdW-DF2 single point on a slab, with a search for lower electronic states, 2 runs (84 atoms): 19 to 194 s each on 16 vCPUs (AMD EPYC).", "r²SCAN+rVV10 single point on a slab, with a search for lower electronic states (84 atoms): 89 s on 16 vCPUs (AMD EPYC).", "optB88-vdW single point on a slab, with a search for lower electronic states (84 atoms): 42 s on 16 vCPUs (AMD EPYC).", "RPBE single point on a slab, with a search for lower electronic states (84 atoms): 21 s on 16 vCPUs (AMD EPYC)."]}